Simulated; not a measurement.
{"formula": "V4O3F9", "space_group": "P1", "property": "surface energy and band edges", "of": {"face": "(0 1 0)", "terminations": ["F (out of O2F4), with V at 1.21 Å, OF4 (out of OF5) at 2.18 Å and 2 V at 3.34 Å beneath it as cut", "F (out of OF5), with V at 1.23 Å, O2F3 (out of O2F4) at 2.23 Å and 2 V at 3.27 Å beneath it as cut"]}, "method": {"name": "r²SCAN+U (U = 1 eV on V) on a slab", "program": "dft"}, "notes": ["The cut isn't flat, but goes round some atoms.", "The cut breaks 13.1 V–F (1.92 to 2.03 Å) bonds per nm², for the two new faces together.", "The slab's two sides differ, so its energy and stress are their means, and any pair of numbers is in the order of the terminations.", "With a U, the d or f electrons at a face may have several states, and no other was sought.", "The slab is bare and stoichiometric. A learned potential (PET-OMat) chose its cut.", "The remaining notes are on the crystal's structure and ground state.", "In our tests on five chlorides and bromides, the gap in r²SCAN with a U was up to 1.5 eV too narrow. We have tested no fluoride, whose gap may be several eV too narrow.", "r²SCAN+U can choose the wrong magnetic order, or give one to a crystal that really has none."], "caution": "Some of these results are doubtful; see the notes after them.", "values": {"mean_surface_energy_J_per_m2": null, "ionisation_energy_eV": null, "electron_affinity_eV": null}, "structure": {"cell": {"a": 5.168, "b": 5.282, "c": 8.854, "alpha": 74.16, "beta": 90.03, "gamma": 61.13}, "sites": [["V", "1a", 0, 0, 0], ["V", "1a", 0.2292, 0.4534, 0.748], ["V", "1a", 0.4824, 0.9823, 0.5044], ["V", "1a", 0.7366, 0.5056, 0.2629], ["O", "1a", 0.1441, 0.2164, 0.9248], ["O", "1a", 0.2711, 0.2501, 0.6298], ["O", "1a", 0.6928, 0.7151, 0.3772], ["F", "1a", 0.1657, 0.2303, 0.3263], ["F", "1a", 0.1883, 0.7216, 0.8801], ["F", "1a", 0.2972, 0.7485, 0.5872], ["F", "1a", 0.3136, 0.7106, 0.1774], ["F", "1a", 0.6481, 0.2365, 0.8367], ["F", "1a", 0.6731, 0.2127, 0.4256], ["F", "1a", 0.7763, 0.2222, 0.1374], ["F", "1a", 0.801, 0.7342, 0.6811], ["F", "1a", 0.8101, 0.7375, 0.079]], "relaxed_in": "r²SCAN+U (U = 1 eV on V)", "starting_structure": "a calculated one from the Materials Project", "slab": {"atoms": 80, "thickness_A": 22.0, "surface_cell": {"a": 5.17, "b": 8.85, "gamma": 90.0}}}, "ground_state": {"method": "r²SCAN+U", "program": "dft", "energy_above_hull_meV_per_atom": 1, "magnetic_order": "ferromagnetic", "kind_of_order_is_decided_in_this_method": false}, "notes_on_the_results": {"notes": ["Those differ slightly, which adds to the error of any difference between the runs, and can by itself fail a check.", "As cut, the slab has an electric field inside, from a polar cut or from charge that passes between its sides, and it wasn't relaxed. Another termination of this face needn't have one. Such a field tilts a slab's levels, and makes its energy depend on its thickness. So its figures are unreliable, and none is given as a value.", "The remaining notes are on the crystal's structure and ground state.", "The magnetic order is undecided, since the lowest states are too close to rank with confidence."], "on_the_method": {"known_error": "None applies, since it gives no value."}}, "run_times": {"this_property": ["The learned potential PET-OMat, first guess at the structure, which DFT may not use (16 atoms): 14 s on 4 vCPUs (Intel Xeon).", "The learned potential PET-OMat, screening and relaxations of candidate slabs, 7 runs (at most 96 atoms): from 2.1 min (1 face) to 16 min (14 faces) on 16 vCPUs, summing to 36 min.", "r²SCAN+U single point, 42 runs (spin-polarised): from 11 s (16 atoms, 48 k-points) to 33 min (80 atoms, 77 k-points, cell with vacuum) on 16 vCPUs, summing to 3.9 h.", "r²SCAN+U single point, 3 runs (spin-polarised, cell with vacuum): from 21 min (80 atoms, 77 k-points) to 54 min (160 atoms, 42 k-points) on 32 vCPUs (AMD EPYC), summing to 1.7 h.", "r²SCAN+U relaxation in a fixed cell, 15 runs (spin-polarised): from 27 s (16 atoms, 72 k-points, 6 steps) to 19 min (80 atoms, 35 k-points, cell with vacuum, 7 steps) on 16 vCPUs (AMD EPYC), summing to 80 min.", "r²SCAN+U single point with band energies, 2 runs (spin-polarised, cell with vacuum): 5.6 min (80 atoms, 24 k-points, bands at 29 k-points) and 12 min (160 atoms, 12 k-points, bands at 17 k-points) on 16 vCPUs (AMD EPYC).", "r²SCAN+U single point with band energies (16 atoms, 32 k-points, bands at 1 k-point, spin-polarised): 15 s on 4 vCPUs (Intel Xeon).", "HSE06 single point with band energies (16 atoms, 32 k-points, bands at 3 k-points, spin-polarised): 81 s on 16 vCPUs (AMD EPYC).", "HSE06 single point, unfinished (96 atoms, 4 k-points, spin-polarised, cell with vacuum): 5.0 h on 32 vCPUs (AMD EPYC).", "r²SCAN+U single point (80 atoms, 12 k-points, spin-polarised, cell with vacuum): 15 min on 16 vCPUs (AMD EPYC).", "HSE06 single point, 2 runs (48 atoms, spin-polarised, cell with vacuum): 2.4 h (8 k-points) and 6.2 h (12 k-points) on 16 vCPUs (AMD EPYC).", "Together these used 456 vCPU-hours.", "These runs were for 11 cuts of its faces together."]}}